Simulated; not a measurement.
{"material": "ZrO2 with Ca on 6.25% of the cation sites and Ta on 12.5% of the cation sites, stress-free", "series": ["Fluorite oxides with 2 Ca on cation sites and 4 Ta on cation sites, in a cell of 32 formula units, stress-free: the host changes", "ZrO2 with 2 X on cation sites and 4 Ta on cation sites, in a cell of 32 formula units, stress-free: the element X changes", "ZrO2 with n Ca on cation sites and 2n Ta on cation sites, in a cell of 32 formula units, stress-free: the number n changes"], "method": "Plane-wave PAW DFT in our DFT code, with static nuclei, in a neutral periodic cell of 32 formula units, Zr26Ta4Ca2O64. Structures were searched with the learned potential PET-MAD, which also proposed the steps, and relaxed on r²SCAN+rVV10's forces at the k-point (¼, ¼, ¼). Values in r²SCAN, PBEsol and LDA are each relaxed again in that functional, on its own lattice, and HSE06's are single points on the r²SCAN+rVV10 structures. Energies, gaps and charges are taken on four k-points that include Γ, after a search for lower electronic states, which also tries spin in the main method, and in the others if the gap is narrow. A gap is between the last filled and the first empty level there, a defect's included. The smooth cutoff is centred at 570 eV, or 510 eV in HSE06. The cell's edges are free and its angles held, but for the monoclinic phase's own. The polar phase's long axis is a, its polar and spacer layers alternate along b, and its polar axis is c. Space groups are those of the pure oxides. Each phase was tested for a plateau by relaxing its atoms further, towards 0.001 eV/Å, and then its cell if they moved, and any fall of over 0.5 meV per formula unit was kept. The cations are in one fixed quasi-random arrangement. Coordinations are Hoppe's effective ones, with their weighted bond lengths. The search for the tetragonal phase leans against forms in which Hf and Zr lose their eighth bond, and of two searches for a sevenfold phase, one that keeps it whole is preferred to one that half collapses. Two cells' levels are lined up by the mean electrostatic potential at their O atoms. There is no vibrational, surface or interface energy.", "known_errors": ["The checks against measurements give mean differences, for r²SCAN+rVV10 unless another method is named. Our marks were set beforehand. A value's is in brackets, and changes between compositions or stresses have to be within 50% of their size, with 80% going the right way.", "The polar phase's lattice constants, against measured ones of HfO2 with Ce, Y or Zr and of ZrO2: 0.6% off on 16 values (mark 1%). This met our marks.", "The HSE06 gap, against a film of Hf0.5Zr0.5O2: 6% too high on 1 value (mark 10%). This met our marks.", "The tetragonal phase's energy over the monoclinic's at 0 K, against the heats of that change in hot HfO2 and ZrO2: 28% too high on 2 values (mark 30%); the change is 98% off. This missed our marks.", "Whether the dopants with which one lab found a high remanent polarisation (Y, La, Sr, Ba, Nd, Sm and Er) favour polar over monoclinic HfO2, at 6.25%, more than those with a low one (Al, Ga, In, Mg, Co and Ni): 42 of 42 pairs go the right way. This met our marks. The order within either group wasn't tested.", "Which way HfO2's phases move with more Y, Sr, Ba, Mg or Ce, against experiment: 5 of 6 go the right way. This met our marks. The wrong one is Mg's.", "Other dopants weren't checked, nor the effects of vacancies or strain.", "VASP's r²SCAN+rVV10 differs by 6% on 23 energies (of 36 meV per formula unit on average).", "In undoped crystals, on 33 energies (of 47 meV per formula unit on average), the differences from the RPA are 6% for r²SCAN+rVV10, 33% for r²SCAN, 13% for PBEsol, 35% for LDA and 50% for HSE06.", "A doped cell's stress-free phases are searched twice, the second time harder. So a lower form may remain.", "Another quasi-random arrangement of the dopants changed 84 energies between phases by 24% on average, and 28 meV per formula unit at most."], "energy_over_the_polar_phase_meV_per_formula_unit": {"monoclinic (P2₁/c)": {"r²SCAN+rVV10": -46.5, "r²SCAN": -60.8, "PBEsol": -63.3, "LDA": -51.1, "HSE06": -71.9, "methods_agree_on_the_sign": "yes"}, "antipolar orthorhombic (Pbca)": {"r²SCAN+rVV10": -10.8, "r²SCAN": -6.0, "PBEsol": -8.2, "LDA": -10.2, "HSE06": -2.8, "methods_agree_on_the_sign": "yes"}, "tetragonal (P4₂/nmc)": {"r²SCAN+rVV10": 20.7, "r²SCAN": 17.4, "PBEsol": 21.1, "LDA": 7.5, "HSE06": 25.1, "methods_agree_on_the_sign": "yes"}}, "lowest_of_these": {"r²SCAN+rVV10": "monoclinic", "r²SCAN": "monoclinic", "PBEsol": "monoclinic", "LDA": "monoclinic", "HSE06": "monoclinic"}, "r²SCAN+rVV10_over_the_polar_phase_in_two_other_quasi_random_arrangements_searched_once_meV_per_formula_unit": [{"monoclinic": -34.5, "antipolar": -11.8, "tetragonal": 15.8}, {"monoclinic": -22.4, "antipolar": -13.7, "tetragonal": 11.5}], "changes": {"from": "ZrO2, stress-free", "the monoclinic (P2₁/c) phase's energy over the polar phase's, in meV per formula unit": {"r²SCAN+rVV10": -12.3, "r²SCAN": -10.4, "PBEsol": -10.6, "LDA": -11.6, "HSE06": -9.2, "methods_agree_on_the_sign": "yes"}, "the antipolar orthorhombic (Pbca) phase's energy over the polar phase's, in meV per formula unit": {"r²SCAN+rVV10": 3.0, "r²SCAN": 4.0, "PBEsol": 3.0, "LDA": 3.0, "HSE06": 4.6, "methods_agree_on_the_sign": "yes"}, "the tetragonal (P4₂/nmc) phase's energy over the polar phase's, in meV per formula unit": {"r²SCAN+rVV10": -6.1, "r²SCAN": -13.0, "PBEsol": -4.9, "LDA": -2.6, "HSE06": -6.6, "methods_agree_on_the_sign": "yes"}, "the polar phase's gap, in eV": {"r²SCAN+rVV10": -0.34, "r²SCAN": -0.32, "PBEsol": -0.3, "LDA": -0.34, "HSE06": -0.35, "methods_agree_on_the_sign": "yes"}, "the polar phase's last filled and first empty levels, in eV": {"HSE06": [0.06, -0.29]}}, "phases": {"polar orthorhombic (Pca2₁)": {"search": "PET-MAD relaxed 59 starts, of which 59 kept this phase, and r²SCAN+rVV10 refined 4.", "r²SCAN+rVV10": {"a_b_c_A": [5.265, 5.051, 5.094], "volume_per_cation_site_A3": 33.87, "by_element": {"Ta": {"coordination": 6.4, "bond_A": 2.04, "bader_charge_e": 3.03}, "Zr": {"coordination": 6.6, "bond_A": 2.142, "bader_charge_e": 2.69}, "Ca": {"coordination": 6.8, "bond_A": 2.301, "bader_charge_e": 1.58}, "O": {"coordination": 3.3, "bond_A": 2.13, "bader_charge_e": -1.33}}, "mean_anion_shifts_from_fluorite_A": {"tetragonal_along_a": 0.352, "polar_along_c": 0.267, "antipolar_along_c": 0.264}, "rms_shift_from_the_pure_phase_A": 0.12}, "r²SCAN": {"a_b_c_A": [5.285, 5.063, 5.108]}, "PBEsol": {"a_b_c_A": [5.252, 5.043, 5.084]}, "LDA": {"a_b_c_A": [5.204, 5.007, 5.044]}, "gap_eV": {"r²SCAN+rVV10": 4.06, "r²SCAN": 4.08, "PBEsol": 3.57, "LDA": 3.56, "HSE06": 5.17}}, "monoclinic (P2₁/c)": {"search": "PET-MAD relaxed 51 starts, of which 51 kept this phase, and r²SCAN+rVV10 refined 2.", "r²SCAN+rVV10": {"a_b_c_A": [5.278, 5.124, 5.223], "angles_deg": [90.0, 90.0, 99.1], "volume_per_cation_site_A3": 34.86, "by_element": {"Ta": {"coordination": 6.3, "bond_A": 2.034, "bader_charge_e": 3.02}, "Zr": {"coordination": 6.7, "bond_A": 2.14, "bader_charge_e": 2.68}, "Ca": {"coordination": 6.8, "bond_A": 2.294, "bader_charge_e": 1.58}, "O": {"coordination": 3.3, "bond_A": 2.129, "bader_charge_e": -1.33}}}, "r²SCAN": {"a_b_c_A": [5.318, 5.149, 5.219], "angles_deg": [90.0, 90.0, 99.4]}, "PBEsol": {"a_b_c_A": [5.285, 5.126, 5.205], "angles_deg": [90.0, 90.0, 99.6]}, "LDA": {"a_b_c_A": [5.227, 5.081, 5.174], "angles_deg": [90.0, 90.0, 99.5]}, "gap_eV": {"r²SCAN+rVV10": 4.0, "r²SCAN": 3.97, "PBEsol": 3.45, "LDA": 3.47, "HSE06": 5.07}, "last_filled_and_first_empty_levels'_shifts_from_the_polar_phase_eV": {"HSE06": [-0.05, -0.14]}}, "antipolar orthorhombic (Pbca)": {"search": "PET-MAD relaxed 51 starts, of which 51 kept this phase, and r²SCAN+rVV10 refined 2.", "r²SCAN+rVV10": {"a_b_c_A": [5.254, 5.026, 5.083], "volume_per_cation_site_A3": 33.56, "by_element": {"Ta": {"coordination": 6.6, "bond_A": 2.046, "bader_charge_e": 3.03}, "Zr": {"coordination": 6.7, "bond_A": 2.146, "bader_charge_e": 2.69}, "Ca": {"coordination": 6.8, "bond_A": 2.3, "bader_charge_e": 1.58}, "O": {"coordination": 3.3, "bond_A": 2.132, "bader_charge_e": -1.33}}}, "r²SCAN": {"a_b_c_A": [5.264, 5.04, 5.098]}, "PBEsol": {"a_b_c_A": [5.244, 5.018, 5.073]}, "LDA": {"a_b_c_A": [5.206, 4.98, 5.03]}, "gap_eV": {"r²SCAN+rVV10": 3.7, "r²SCAN": 3.71, "PBEsol": 3.23, "LDA": 3.21, "HSE06": 4.78}, "last_filled_and_first_empty_levels'_shifts_from_the_polar_phase_eV": {"HSE06": [0.21, -0.18]}}, "tetragonal (P4₂/nmc)": {"search": "PET-MAD relaxed 59 starts, of which 58 kept this phase, and r²SCAN+rVV10 refined 9.", "r²SCAN+rVV10": {"a_b_c_A": [5.208, 5.078, 5.089], "volume_per_cation_site_A3": 33.65, "by_element": {"Ta": {"coordination": 5.7, "bond_A": 2.002, "bader_charge_e": 3.02}, "Zr": {"coordination": 6.6, "bond_A": 2.149, "bader_charge_e": 2.7}, "Ca": {"coordination": 7.6, "bond_A": 2.338, "bader_charge_e": 1.59}, "O": {"coordination": 3.2, "bond_A": 2.132, "bader_charge_e": -1.33}}, "rms_shift_from_the_pure_phase_A": 0.18, "share_of_Hf_and_Zr_with_eight_bonds_of_those_that_vacancies_allow": 0.88}, "r²SCAN": {"a_b_c_A": [5.313, 5.095, 5.115]}, "PBEsol": {"a_b_c_A": [5.18, 5.068, 5.079]}, "LDA": {"a_b_c_A": [5.103, 5.033, 5.043]}, "gap_eV": {"r²SCAN+rVV10": 4.16, "r²SCAN": 4.31, "PBEsol": 3.64, "LDA": 3.49, "HSE06": 5.28}, "last_filled_and_first_empty_levels'_shifts_from_the_polar_phase_eV": {"HSE06": [-0.09, 0.02]}}, "non-polar orthorhombic (Pbcn)": {"search": "PET-MAD relaxed 51 starts, of which 31 kept this phase, and r²SCAN+rVV10 refined 4.", "not_found": "In r²SCAN+rVV10 it relaxed to a structure nearer to the tetragonal phase. It ended 0.21 Å rms from the pure tetragonal phase, with 0 atoms over 0.7 Å from its sites, and 14% of the way to the polar phase. That end lies at +23.4 meV per formula unit from the polar phase."}}, "r²SCAN+rVV10_structure_of_the_polar_phase": {"cell_A": [[10.53, 0.0, 0.0], [0.0, 10.103, 0.0], [0.0, 0.0, 10.188]], "fractional_positions": {"Ta": "0.0169 0.0106 0.0025; 0.5181 0.5101 0.4973; 0.4806 0.7402 0.7541; 0.7346 0.5109 0.2453", "Zr": "0.0162 0.0071 0.4990; 0.9885 0.2447 0.2504; 0.9815 0.2432 0.7498; 0.0157 0.5077 0.0005; 0.0185 0.5065 0.4976; 0.9870 0.7400 0.2483; 0.9861 0.7380 0.7474; 0.2386 0.0132 0.2484; 0.2342 0.0062 0.7519; 0.2730 0.2463 0.0003; 0.2631 0.2399 0.5018; 0.2333 0.5032 0.7515; 0.2620 0.7418 0.0048; 0.2647 0.7402 0.4981; 0.5136 0.0128 0.0002; 0.5143 0.0110 0.4946; 0.4833 0.2401 0.7409; 0.5023 0.4969 0.0108; 0.4859 0.7460 0.2532; 0.7355 0.0087 0.2503; 0.7349 0.0065 0.7513; 0.7621 0.2426 0.9963; 0.7647 0.2387 0.4973; 0.7316 0.5079 0.7521; 0.7623 0.7457 0.0023; 0.7671 0.7405 0.4999", "Ca": "0.2406 0.5077 0.2504; 0.4892 0.2452 0.2517", "O": "0.1356 0.1456 0.1217; 0.1155 0.1430 0.3742; 0.1335 0.1415 0.6279; 0.1043 0.1334 0.8767; 0.0629 0.4029 0.1680; 0.1759 0.4015 0.4387; 0.0607 0.4100 0.6806; 0.1743 0.4045 0.9200; 0.1212 0.6552 0.1184; 0.1134 0.6499 0.3802; 0.1374 0.6401 0.6264; 0.1123 0.6443 0.8738; 0.0622 0.9174 0.1729; 0.1822 0.9087 0.4306; 0.0687 0.9053 0.6794; 0.1811 0.9158 0.9385; 0.3769 0.0969 0.1187; 0.3643 0.1072 0.3791; 0.3833 0.0981 0.6258; 0.3656 0.1099 0.8709; 0.3479 0.3642 0.1308; 0.4324 0.3551 0.4489; 0.3117 0.3351 0.6794; 0.4317 0.3492 0.9017; 0.3944 0.6271 0.1198; 0.3813 0.6063 0.3892; 0.3961 0.6054 0.6307; 0.3581 0.6123 0.8737; 0.3123 0.8400 0.1858; 0.4300 0.8441 0.4301; 0.3170 0.8316 0.6866; 0.4323 0.8440 0.9173; 0.6445 0.1359 0.1189; 0.6262 0.1383 0.3808; 0.6331 0.1353 0.6258; 0.6144 0.1463 0.8729; 0.5820 0.4271 0.1820; 0.6810 0.4153 0.4249; 0.5676 0.4102 0.6643; 0.6779 0.4122 0.9286; 0.6437 0.6486 0.1313; 0.6186 0.6369 0.3751; 0.6301 0.6444 0.6252; 0.6020 0.6465 0.8736; 0.5664 0.9093 0.1761; 0.6783 0.9004 0.4252; 0.5625 0.8944 0.6838; 0.6827 0.9091 0.9277; 0.8931 0.1103 0.1197; 0.8684 0.1029 0.3736; 0.8831 0.1062 0.6250; 0.8647 0.1022 0.8781; 0.8119 0.3470 0.1861; 0.9284 0.3393 0.4300; 0.8099 0.3383 0.6817; 0.9253 0.3436 0.9256; 0.8770 0.5984 0.1290; 0.8623 0.6033 0.3712; 0.8835 0.6044 0.6250; 0.8603 0.6160 0.8763; 0.8198 0.8415 0.1780; 0.9315 0.8396 0.4302; 0.8167 0.8401 0.6799; 0.9380 0.8538 0.9343"}}, "notes_on_the_results": {"doubts": ["Of the Hf and Zr that could have eight bonds in the tetragonal cell, fewer keep them in r²SCAN (35%) than in r²SCAN+rVV10 (88%). So that cell has distorted there, and part of the difference between the functionals is one of structure."]}, "run_times": ["one phase's search with PET-MAD, and its r²SCAN+rVV10 relaxations in our DFT code, 20 runs (96 atoms): 109 to 1,404 s each on 8 vCPUs (AMD EPYC, AMD EPYC 9755, Intel Xeon).", "tighter r²SCAN+rVV10 relaxations of the phases in our DFT code, 12 runs (96 atoms): 55 to 126 s each on 8 vCPUs (AMD EPYC 9755).", "r²SCAN+rVV10 single points in our DFT code, with a search for lower electronic states and Bader charges (96 atoms): 1,392 s on 8 vCPUs (AMD EPYC 9755).", "the phases, bands and saddle relaxed again in r²SCAN, in our DFT code, with steps from PET-MAD (96 atoms): 2,370 s on 8 vCPUs (AMD EPYC 9755).", "tighter r²SCAN relaxations of the phases in our DFT code (96 atoms): 260 s on 8 vCPUs (AMD EPYC 9755).", "r²SCAN single points in our DFT code, with a search for lower electronic states (96 atoms): 632 s on 8 vCPUs (AMD EPYC 9755).", "the phases, bands and saddle relaxed again in PBEsol, in our DFT code, with steps from PET-MAD (96 atoms): 2,354 s on 8 vCPUs (AMD EPYC 9755).", "tighter PBEsol relaxations of the phases in our DFT code (96 atoms): 193 s on 8 vCPUs (AMD EPYC 9755).", "PBEsol single points in our DFT code, with a search for lower electronic states (96 atoms): 219 s on 8 vCPUs (AMD EPYC 9755).", "the phases, bands and saddle relaxed again in LDA, in our DFT code, with steps from PET-MAD (96 atoms): 2,432 s on 8 vCPUs (AMD EPYC 9755).", "tighter LDA relaxations of the phases in our DFT code (96 atoms): 118 s on 8 vCPUs (AMD EPYC 9755).", "LDA single points in our DFT code, with a search for lower electronic states (96 atoms): 138 s on 8 vCPUs (AMD EPYC 9755).", "HSE06 single points in our DFT code, with a search for lower electronic states, 3 runs (96 atoms): 46 to 80 s each on one H100.", "r²SCAN+rVV10 single points in our DFT code, with a search for lower electronic states, 3 runs (96 atoms): 211 to 258 s each on 8 vCPUs (AMD EPYC 9755)."]}